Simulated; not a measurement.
{"formula": "Li3Mn4PaO12", "space_group": "Im-3", "property": "a calculation that gave no result", "of": {"calculation": "magnetocrystalline anisotropy", "settings": {"functional": "r2SCAN", "self-consistent": true}}, "method": {"name": "magnetocrystalline anisotropy, for the crystal as relaxed in r²SCAN+U (U = 1.7 eV on Mn)", "program": "dft"}, "notes": ["The remaining notes are on the crystal's structure and ground state.", "Few compounds of Pa have been made, so a missing competing phase is likelier than usual.", "In our tests on oxides, the gap in r²SCAN with a U missed measured ones by 0.5 eV on average, and was about as often too wide as too narrow.", "r²SCAN+U can choose the wrong magnetic order, or give one to a crystal that really has none."], "structure": {"cell": {"a": 7.215}, "sites": [["Li", "6b", 0, 0.5, 0.5], ["Mn", "8c", 0.25, 0.25, 0.25], ["Pa", "2a", 0, 0, 0], ["O", "24g", 0, 0.1814, 0.2873]], "relaxed_in": "r²SCAN+U (U = 1.7 eV on Mn)", "starting_structure": "a calculated one from the Alexandria database"}, "ground_state": {"method": "r²SCAN+U", "program": "dft", "energy_above_hull_meV_per_atom": 91, "magnetic_order": "ferromagnetic"}, "notes_on_the_results": {"notes": ["No orbital moments are given, since the spins' response to spin–orbit coupling comes out unstable. By its cubic symmetry the crystal has no anisotropy of second order. An unstable response may be the method's fault, or the calculated collinear order may be no minimum."]}, "run_times": {"this_calculation": ["r²SCAN single point with force-theorem magnetic anisotropy, stopped by an error, 3 runs (20 atoms, 4×4×4 k-mesh, spin-polarised): 8 to 16 s each on 16 vCPUs, summing to 36 s."]}}